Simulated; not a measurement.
{"formula": "Ba2SrCaTe4", "space_group": "P2/m", "property": "Seebeck coefficient against doping and temperature", "of": {"carriers": "holes"}, "method": {"name": "Boltzmann equation at a constant relaxation time, on r²SCAN's bands with spin–orbit coupling and without rVV10", "program": "The DFT code and BoltzTraP2 26.3.1", "known_error": "In our only tests with gaps over 1 eV in r²SCAN, on three oxides and TiCoSb, whose gaps reach 2.2 eV, it fell short of all 14 measured coefficients, typically by a third."}, "notes": ["BoltzTraP2 interpolated the bands from 350 k-points that symmetry leaves distinct, and misses further points near the edges by about 1 meV.", "Each mass is that of one parabolic band with as many holes and the same conductivity or Seebeck coefficient.", "The values without an axis are for grains of all orientations side by side. In so low a symmetry the axes are the conductivity's principal ones, which are found anew at each doping and temperature.", "While one sign of carrier conducts, the coefficient depends on how the relaxation time changes with energy, and not on its length. The second set of values has scattering in proportion to the density of states, which in doped crystals missed measurements by more, nearly always falling short, and sometimes had the wrong sign.", "The highest power factor is sought among the dopings of 10¹⁷ to 10²¹ per cm³ that give the coefficient the carriers' own sign, and leave the Fermi level within 0.5 eV of the gap.", "Doping only moves the Fermi level in the static crystal's bands, which is crude at 10²¹ per cm³. Phonon drag and polarons are left out, and whether the crystal can be so doped or so heated isn't calculated.", "The remaining notes are on the crystal's structure and ground state.", "The gap in r²SCAN+rVV10 is typically 20 to 30% too narrow, by our tests.", "With spin–orbit coupling a gap in r²SCAN+rVV10 is usually too narrow, so it needn't be nearer the real one than the gap without."], "caution": "Some of these results are doubtful; see the notes after them.", "structure": {"cell": {"a": 8.278, "b": 4.78, "c": 8.295, "beta": 109.43}, "sites": [["Ba", "1a", 0, 0, 0], ["Ba", "1e", 0.5, 0.5, 0], ["Sr", "1f", 0, 0.5, 0.5], ["Ca", "1g", 0.5, 0, 0.5], ["Te", "2m", 0.2498, 0, 0.7326], ["Te", "2n", 0.2625, 0.5, 0.2711]], "relaxed_in": "r²SCAN+rVV10", "starting_structure": "a calculated one from the Alexandria database"}, "values": {"net_doping_per_cm3": [1e+18, 1e+19, 1e+20, 1e+21], "seebeck_coefficient_microvolt_per_K": {"300 K": [458, 268, 109, 32], "600 K": [562, 366, 183, 60], "900 K": [622, 425, 235, 85]}, "seebeck_coefficient_with_scattering_by_density_of_states_microvolt_per_K": {"300 K": [364, 186, 66, 5], "600 K": [485, 291, 122, 11], "900 K": [547, 350, 165, 22]}, "seebeck_coefficient_by_axis_microvolt_per_K": {"best conducting": {"300 K": [445, 258, 109, 32], "600 K": [558, 362, 182, 64], "900 K": [620, 423, 237, 93]}, "second": {"300 K": [465, 273, 109, 32], "600 K": [565, 368, 184, 58], "900 K": [625, 428, 234, 82]}, "third": {"300 K": [465, 273, 108, 31], "600 K": [564, 368, 183, 58], "900 K": [622, 425, 234, 81]}}, "conductivity_over_relaxation_time_1e18_per_ohm_m_s": {"300 K": [0.05, 0.5, 4.7, 34], "600 K": [0.046, 0.46, 4.4, 33], "900 K": [0.041, 0.41, 4.0, 30]}, "conductivity_over_relaxation_time_by_axis_1e18_per_ohm_m_s": {"best conducting": {"300 K": [0.055, 0.53, 4.7, 34], "600 K": [0.047, 0.46, 4.4, 33], "900 K": [0.042, 0.41, 4.0, 31]}, "second": {"300 K": [0.048, 0.48, 4.7, 34], "600 K": [0.045, 0.45, 4.4, 33], "900 K": [0.041, 0.41, 4.0, 30]}, "third": {"300 K": [0.048, 0.48, 4.7, 34], "600 K": [0.045, 0.45, 4.4, 32], "900 K": [0.041, 0.41, 4.0, 29]}}, "undoped_seebeck_coefficient_microvolt_per_K": {"900 K": -272}, "undoped_seebeck_coefficient_with_scattering_by_density_of_states_microvolt_per_K": {"900 K": -210}, "undoped_seebeck_coefficient_by_axis_microvolt_per_K": {"best conducting": {"900 K": -291}, "second": {"900 K": -262}, "third": {"900 K": -263}}, "undoped_conductivity_over_relaxation_time_1e18_per_ohm_m_s": {"900 K": 0.00029}, "undoped_conductivity_over_relaxation_time_by_axis_1e18_per_ohm_m_s": {"best conducting": {"900 K": 0.0003}, "second": {"900 K": 0.00029}, "third": {"900 K": 0.00029}}, "undoped_carriers_of_each_sign_per_cm3": {"900 K": 2700000000000000.0}, "fermi_level_below_the_valence_band_top_eV": {"300 K": [-0.06, 0.0, 0.1, 0.36], "600 K": [-0.2, -0.07, 0.07, 0.34], "900 K": [-0.35, -0.17, 0.02, 0.32]}, "conductivity_mass_in_electron_masses": {"300 K": [0.56, 0.57, 0.6, 0.83], "600 K": [0.61, 0.62, 0.64, 0.87], "900 K": [0.68, 0.68, 0.71, 0.94]}, "seebeck_mass_in_electron_masses": {"300 K": [0.76, 0.79, 0.86, 1.1], "600 K": [0.85, 0.86, 0.89, 1.0], "900 K": [0.91, 0.91, 0.93, 1.0]}, "highest_power_factor_over_relaxation_time_1e10_W_per_m_K2_s": {"300 K": 5.6, "600 K": 16, "900 K": 27}, "doping_at_that_power_factor_per_cm3": {"300 K": 8e+19, "600 K": 2e+20, "900 K": 4e+20}, "seebeck_coefficient_at_that_power_factor_microvolt_per_K": {"300 K": 124, "600 K": 134, "900 K": 144}, "gap_of_these_bands_eV": 1.64}, "ground_state": {"method": "r²SCAN+rVV10", "program": "dft", "energy_above_hull_meV_per_atom": 21, "magnetic_order": "none"}, "notes_on_the_results": {"notes": ["The bands have a gap of 1.64 eV, against a gap of 1.89 eV without spin–orbit coupling.", "Within 0.3 eV of their top, the valence bands have maxima at Γ (one valley) and at Γ (one valley, 0.03 eV lower).", "The undoped values hang on the gap, and the coefficient above all on the assumption that electrons and holes have the same relaxation time. At 900 K they hold only for a perfect crystal, since a real one's defects can outnumber so few carriers. At 900 K the coefficient can be tens of μV/K off, since the sums count no state over 18 kT from the Fermi level. At 300 and 600 K the gap is too wide for the sums to give them."]}, "run_times": {"this_property": ["r²SCAN single point, 2 runs (8 atoms): 7 s (32 k-points) and 13 s (120 k-points) on 4 vCPUs (AMD EPYC).", "r²SCAN single point with band energies (8 atoms, 32 k-points, bands at 88 k-points): 12 s on 16 vCPUs (AMD EPYC).", "r²SCAN single point with band energies (8 atoms, 32 k-points, bands at 20 k-points): 9 s on 4 vCPUs (AMD EPYC).", "r²SCAN+SOC single point with band energies, 3 runs (8 atoms, 32 k-points): from 18 s (bands at 39 k-points) to 85 s (bands at 145 k-points) on 16 vCPUs (Intel Xeon), summing to 2.4 min.", "BoltzTraP2, band interpolation and Boltzmann transport (8 atoms, 9 bands, 350 irreducible k-points): 3 s on 4 vCPUs (Intel Xeon).", "BoltzTraP2, band interpolation and search for valleys (8 atoms, 9 bands, 350 irreducible k-points): 2 s on 4 vCPUs (Intel Xeon).", "Together these used 43 vCPU-minutes."]}}